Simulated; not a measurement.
{"material": "amorphous SiO₂/largely crystalline HfO₂ with an oxide layer of 50% B and 50% Pa, at 3.6×10¹⁴ cations/cm²", "family": "thinner and thicker dipole layers between amorphous silica and largely crystalline hafnia", "design": {"dopant": "Pa", "codopant": "B", "share": 50, "cations": 4}, "added_cations_1e14_per_cm2": {"B": 1.81, "Pa": 1.81}, "method": "Learned potentials made this structure. NEP89 quenched the two films, and PET-MAD relaxed them, and then, with every mass set to 25 u, melted the middle of the stack at 5000 K, held it at 3200 K for 4.5 ps, cooled it to 1400 K in 9 ps and then to 100 K, and relaxed it. r²SCAN at 500 eV (PAW, Γ point, dipole correction) then relaxed it for up to 12 steps, towards 0.12 eV/Å. Atoms tagged 0 stayed where the potentials put them, and those tagged 2 moved as one body. The undoped stacks' and crystalline oxides' values were calculated beforehand in the DFT code, with the same PAW files. A threshold shift is the vacuum step of a blank, which is the same stack with a layer of HfO₂, less this stack's. The blank's layer has as many cations as this one. What HSE06 adds to the blank is taken from a blank with eight. No cell was tested for whether bonds still join the silica to the hafnia.", "check_against_measurements": "At this dose the method failed its check. With La, Al and Y, mean shifts from the blank were 0.165 V off, where predicting no shift gives 0.166, though the three came out in the measured order. From the stack with no layer, which wasn't the check's zero, they were 0.05 V off. The measured values were interpolated or scaled from other doses, and the other elements and quantities are unchecked at this one. No measured shift was compared for B. No measured shift was compared for Pa.", "limits": "There is no silicon channel, gate metal or fixed charge, and the layer was put at the interface by hand. The potentials have no explicit long-range electrostatics. PET-MAD's energies favour large dipoles more than r²SCAN's do, so it probably exaggerates differences between layers. The slab's free faces can set its gap. The melt's height is fixed by an assumed volume for each oxide, which the added thickness mostly repeats.", "note": "This is one small glass. Its step scatters from glass to glass by 0.6 to 1.2 V, depending on the layer, so only the mean of many is a prediction. A state's shares are as the DFT code divides it among the atoms, and another division would give other shares.", "zero_of_the_shifts": "The blank only adds HfO₂ to HfO₂, which should shift nothing, yet its vacuum step lies 0.21 ± 0.05 V from that of the stack with no layer, for an unknown cause. So the zero of these shifts is unsure by about that much, and those from the blank were mostly more negative than the measured ones.", "threshold_shift_of_all_cells_V": {"mean": -0.231, "standard_error": 0.065, "cells": 126, "mean_from_the_stack_with_no_layer": -0.014}, "r2SCAN": {"vacuum_step_hafnia_less_silica_eV": -0.829, "slab_gap_eV": 3.173, "highest_filled_state_shares": {"O": 0.95, "Si": 0.0, "Hf": 0.05, "Pa": 0.0, "B": 0.0}, "lowest_empty_state_shares": {"O": 0.09, "Si": 0.0, "Hf": 0.0, "Pa": 0.91, "B": 0.0}, "threshold_shift_V": 0.538, "largest_force_left_eV_per_angstrom": 0.107, "dopants": {"B": {"effective_coordination_number": 2.99, "oxygen_bond_angstrom": 1.382, "share_of_its_oxygens_on_Si": 0.0, "share_of_its_oxygens_on_Hf": 0.67}, "Pa": {"effective_coordination_number": 5.21, "oxygen_bond_angstrom": 2.165, "share_of_its_oxygens_on_Si": 0.09, "share_of_its_oxygens_on_Hf": 0.73}}, "Si_O_Si_bridges": 47, "oxygens_on_one_Si": 2, "O_O_bonds": 0}, "structure_from_the_learned_potentials": {"cell_angstrom": [10.5, 10.5, 28.0], "elements": "O O O O Si O O Si O Si O Si O O O O O Si Si O O Si Si Si O Si O O O Si O O O Si Si O O O Si O Si O O Si O Si O O Si O O O O O Si O O O O O O Si O Si Si O O O Si O O Si O O Hf O O O O O Hf O Hf Hf O O O Hf Hf O Hf Hf O O Hf Hf O O O O O O O O O Hf O O Hf Hf O O O O O O O Hf O O O Hf Hf Hf O Hf Hf O O O Hf O O O Hf O O O Hf O Hf O Hf O O O O O O O Pa O B O Pa B", "tags": "111010101100111010101010011111110101000001110000000000011001110011110001112212122212112122222111111122121221212212112121112111222212211221112122111111111111", "positions_angstrom": [[0.234, 8.997, 9.892], [7.684, 8.375, 9.693], [9.708, 2.359, 12.088], [5.884, 2.443, 5.623], [0.515, 1.567, 11.535], [0.564, 1.267, 5.538], [7.06, 1.678, 12.097], [8.22, 1.629, 8.423], [8.7, 6.038, 9.607], [2.773, 5.97, 10.287], [4.979, 0.571, 7.389], [3.121, 4.092, 7.806], [6.394, 9.548, 11.765], [0.459, 0.027, 12.005], [2.889, 8.978, 9.427], [8.508, 2.124, 5.384], [8.931, 8.985, 11.898], [9.2, 8.319, 6.0], [1.45, 8.292, 9.105], [8.0, 7.351, 5.394], [5.709, 0.896, 9.977], [5.835, 0.018, 8.642], [7.527, 8.446, 11.308], [1.862, 1.843, 8.9], [3.276, 1.653, 5.754], [4.173, 8.025, 9.107], [8.402, 2.072, 9.928], [3.189, 4.782, 9.29], [9.882, 5.787, 11.951], [0.759, 6.362, 12.542], [7.884, 4.197, 11.444], [0.855, 7.952, 12.244], [7.012, 6.582, 7.672], [8.445, 5.705, 11.197], [3.934, 6.487, 6.293], [1.519, 6.749, 9.61], [9.583, 1.3, 7.62], [5.411, 6.386, 5.599], [4.66, 1.943, 6.573], [0.157, 7.94, 5.351], [6.974, 6.236, 6.07], [9.027, 8.946, 16.643], [3.162, 1.952, 9.913], [8.233, 2.604, 11.434], [1.915, 0.639, 7.809], [9.534, 1.0, 6.017], [1.792, 3.168, 7.938], [2.84, 7.321, 5.434], [8.152, 7.243, 8.632], [7.395, 0.229, 8.235], [2.162, 9.77, 5.548], [4.149, 7.168, 7.735], [7.429, 4.682, 5.752], [3.195, 5.057, 6.518], [1.643, 8.293, 5.931], [4.439, 1.012, 12.125], [4.093, 6.942, 10.336], [9.048, 9.944, 5.749], [7.467, 2.858, 7.665], [7.417, 6.868, 11.758], [3.98, 3.6, 12.111], [5.922, 0.628, 11.557], [4.41, 3.12, 7.662], [1.981, 0.748, 6.163], [3.426, 2.188, 11.528], [0.603, 1.682, 9.909], [5.417, 9.006, 8.957], [1.907, 2.109, 12.115], [7.337, 3.072, 6.057], [9.196, 7.953, 7.603], [1.437, 8.235, 7.528], [10.482, 9.097, 11.502], [6.29, 6.114, 17.572], [2.453, 3.012, 17.016], [2.253, 0.514, 22.221], [0.501, 6.913, 22.645], [3.429, 1.007, 15.345], [2.257, 9.761, 20.637], [3.514, 5.665, 15.694], [5.754, 9.768, 20.633], [9.252, 0.516, 22.219], [5.754, 7.241, 20.834], [9.101, 9.699, 18.593], [5.753, 0.518, 22.217], [9.018, 3.561, 16.772], [5.817, 6.999, 15.153], [5.753, 1.991, 20.827], [4.103, 1.949, 17.187], [7.505, 8.355, 21.117], [7.504, 4.473, 22.59], [5.753, 5.768, 22.222], [0.505, 3.101, 21.119], [4.005, 4.472, 22.594], [0.481, 3.533, 19.04], [7.499, 7.401, 16.525], [10.174, 0.039, 15.788], [1.567, 10.422, 16.941], [1.036, 6.008, 14.104], [9.711, 0.84, 17.559], [3.987, 8.415, 14.481], [0.504, 4.471, 22.59], [9.254, 7.236, 20.824], [0.473, 8.773, 18.986], [7.507, 6.915, 22.644], [3.882, 0.411, 18.464], [7.504, 3.105, 21.116], [2.254, 7.234, 20.831], [0.818, 5.522, 17.29], [4.003, 8.353, 21.121], [9.417, 4.641, 18.363], [7.504, 9.723, 22.592], [0.502, 9.72, 22.588], [7.532, 3.617, 18.911], [2.254, 1.984, 20.829], [7.503, 0.568, 18.756], [2.096, 5.633, 11.782], [4.002, 6.914, 22.649], [5.634, 4.504, 18.521], [9.255, 1.987, 20.829], [7.478, 8.524, 18.958], [4.069, 3.175, 19.0], [2.189, 4.406, 18.306], [4.003, 3.104, 21.119], [4.43, 7.07, 16.995], [3.86, 5.671, 18.357], [2.356, 9.465, 18.5], [2.253, 5.764, 22.222], [5.753, 4.519, 20.635], [4.003, 1.664, 22.645], [4.005, 9.722, 22.594], [2.513, 9.516, 15.293], [7.503, 1.665, 22.642], [9.251, 9.764, 20.634], [0.659, 8.692, 15.114], [5.782, 9.899, 18.482], [9.255, 4.513, 20.633], [0.504, 1.662, 22.648], [9.016, 6.45, 17.585], [10.48, 6.868, 15.892], [4.116, 8.415, 18.979], [9.253, 5.767, 22.216], [8.55, 1.031, 15.245], [0.505, 8.35, 21.116], [2.256, 4.513, 20.638], [2.728, 8.215, 16.857], [2.392, 2.981, 14.47], [8.761, 6.769, 15.062], [5.63, 3.322, 16.877], [4.492, 6.431, 13.265], [5.82, 8.641, 16.956], [3.311, 4.783, 13.865], [1.25, 0.806, 14.577], [2.312, 1.664, 14.8], [5.877, 0.782, 16.871], [7.691, 1.971, 16.965], [4.825, 7.33, 14.261]]}, "structure_after_r2SCAN": {"cell_angstrom": [10.5, 10.5, 28.0], "elements": "O O O O Si O O Si O Si O Si O O O O O Si Si O O Si Si Si O Si O O O Si O O O Si Si O O O Si O Si O O Si O Si O O Si O O O O O Si O O O O O O Si O Si Si O O O Si O O Si O O Hf O O O O O Hf O Hf Hf O O O Hf Hf O Hf Hf O O Hf Hf O O O O O O O O O Hf O O Hf Hf O O O O O O O Hf O O O Hf Hf Hf O Hf Hf O O O Hf O O O Hf O O O Hf O Hf O Hf O O O O O O O Pa O B O Pa B", "tags": "111010101100111010101010011111110101000001110000000000011001110011110001112212122212112122222111111122121221212212112121112111222212211221112122111111111111", "positions_angstrom": [[0.314, 8.997, 9.914], [7.708, 8.367, 9.708], [9.729, 2.292, 12.101], [5.884, 2.443, 5.623], [0.578, 1.575, 11.553], [0.564, 1.267, 5.538], [7.063, 1.716, 12.097], [8.22, 1.629, 8.423], [8.748, 6.052, 9.61], [2.872, 5.978, 10.249], [4.979, 0.571, 7.389], [3.121, 4.092, 7.806], [6.481, 9.565, 11.767], [0.645, 0.026, 12.017], [2.948, 8.989, 9.413], [8.508, 2.124, 5.384], [9.032, 9.087, 11.871], [9.2, 8.319, 6.0], [1.509, 8.299, 9.102], [8.0, 7.351, 5.394], [5.724, 0.886, 9.983], [5.835, 0.018, 8.642], [7.64, 8.478, 11.324], [1.862, 1.843, 8.9], [3.276, 1.653, 5.754], [4.224, 8.031, 9.093], [8.41, 2.074, 9.927], [3.243, 4.775, 9.269], [10.063, 5.698, 11.92], [0.929, 6.296, 12.537], [7.988, 4.21, 11.46], [0.909, 7.901, 12.267], [7.012, 6.582, 7.672], [8.587, 5.708, 11.215], [3.934, 6.487, 6.293], [1.61, 6.757, 9.596], [9.583, 1.3, 7.62], [5.411, 6.386, 5.599], [4.66, 1.943, 6.573], [0.157, 7.94, 5.351], [6.974, 6.236, 6.07], [9.985, 8.568, 16.572], [3.172, 1.876, 9.885], [8.272, 2.605, 11.436], [1.915, 0.639, 7.809], [9.534, 1.0, 6.017], [1.792, 3.168, 7.938], [2.84, 7.321, 5.434], [8.152, 7.243, 8.632], [7.395, 0.229, 8.235], [2.162, 9.77, 5.548], [4.149, 7.168, 7.735], [7.429, 4.682, 5.752], [3.195, 5.057, 6.518], [1.643, 8.293, 5.931], [4.446, 0.97, 12.108], [4.189, 6.947, 10.313], [9.048, 9.944, 5.749], [7.467, 2.858, 7.665], [7.627, 6.909, 11.825], [4.127, 3.59, 11.862], [5.958, 0.626, 11.561], [4.41, 3.12, 7.662], [1.981, 0.748, 6.163], [3.463, 2.166, 11.478], [0.617, 1.692, 9.924], [5.469, 8.994, 8.921], [1.942, 2.241, 12.106], [7.337, 3.072, 6.057], [9.196, 7.953, 7.603], [1.437, 8.235, 7.528], [10.6, 9.102, 11.529], [7.038, 5.793, 17.482], [3.282, 2.704, 16.844], [3.072, 0.176, 22.1], [1.32, 6.574, 22.524], [4.31, 0.647, 15.242], [3.076, 9.422, 20.515], [4.042, 5.418, 15.52], [6.573, 9.43, 20.512], [10.071, 0.177, 22.098], [6.572, 6.903, 20.713], [9.928, 9.387, 18.485], [6.572, 0.179, 22.096], [9.815, 3.253, 16.654], [6.455, 6.583, 15.078], [6.572, 1.653, 20.706], [4.934, 1.624, 17.066], [8.323, 8.016, 20.996], [8.323, 4.134, 22.469], [6.572, 5.429, 22.1], [1.324, 2.762, 20.998], [4.824, 4.133, 22.472], [1.292, 3.162, 18.911], [8.223, 7.092, 16.503], [11.051, -0.243, 15.692], [2.387, 10.14, 16.848], [1.397, 5.833, 14.03], [10.508, 0.532, 17.46], [4.725, 8.057, 14.28], [1.322, 4.132, 22.469], [10.073, 6.898, 20.703], [1.292, 8.44, 18.867], [8.325, 6.576, 22.522], [4.692, 0.089, 18.351], [8.323, 2.766, 20.995], [3.072, 6.895, 20.709], [1.562, 5.225, 17.239], [4.821, 8.014, 20.999], [10.238, 4.311, 18.246], [8.323, 9.384, 22.47], [1.321, 9.382, 22.466], [8.349, 3.257, 18.789], [3.072, 1.645, 20.708], [8.308, 0.237, 18.626], [2.274, 5.638, 11.744], [4.82, 6.575, 22.528], [6.441, 4.158, 18.416], [10.074, 1.648, 20.708], [8.289, 8.19, 18.788], [4.876, 2.835, 18.871], [2.969, 4.054, 18.164], [4.822, 2.765, 20.997], [5.173, 6.716, 16.859], [4.646, 5.298, 18.187], [3.171, 9.154, 18.389], [3.072, 5.425, 22.101], [6.572, 4.181, 20.514], [4.822, 1.325, 22.524], [4.824, 9.383, 22.473], [3.346, 9.202, 15.178], [8.321, 1.326, 22.521], [10.07, 9.426, 20.512], [1.492, 8.43, 14.998], [6.579, 9.576, 18.358], [10.073, 4.175, 20.511], [1.322, 1.323, 22.527], [9.752, 6.127, 17.516], [11.14, 6.695, 15.913], [4.926, 8.08, 18.859], [10.072, 5.428, 22.095], [9.389, 0.697, 15.17], [1.323, 8.011, 20.995], [3.075, 4.174, 20.516], [3.542, 7.934, 16.741], [3.372, 2.621, 14.284], [9.441, 6.556, 15.008], [6.492, 2.97, 16.794], [5.125, 5.992, 13.177], [6.571, 8.326, 16.81], [3.626, 4.641, 13.716], [2.133, 0.507, 14.454], [3.23, 1.326, 14.659], [6.69, 0.454, 16.77], [8.508, 1.647, 16.87], [5.503, 6.914, 14.142]]}, "run_times": ["melt and quench of 2 cells with the learned potential PET-MAD, 64 runs (156 atoms): 2,902 to 4,770 s each on 4 vCPUs (AMD EPYC).", "r²SCAN relaxation, 127 runs (156 atoms): 248 to 3,036 s each on 16 vCPUs (AMD EPYC, Intel Xeon).", "HSE06 single point, 4 runs (156 atoms): 382 to 562 s each on 16 vCPUs (AMD EPYC)."]}